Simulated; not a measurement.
{"formula": "CuMg14CoO16", "space_group": "Pmmm", "property": "orbital make-up of the electronic states", "method": {"name": "r²SCAN+U (U = 2.3 eV on Co), with Löwdin's projections of the states", "program": "our DFT code", "known_error": "In our tests on eleven compounds of Cr to Ni, VASP's U, which acts on other orbitals than our DFT code's, gave the d states 1 to 9 points more of the valence edge, in one made the lowest empty state another band's, and moved the d states' centre up by up to 0.4 eV and the anion's p down by up to 0.6 in the five where those were compared, while another choice of orbitals often changes a share by 10 to 60% of itself."}, "notes": ["Our DFT code projects the states on free atoms' orbitals, made orthogonal by Löwdin's method, and our own script averages over energy, so counts and shares are approximate.", "A shell's centre is the mean energy of the middle 80% of its filled states, over all its element's atoms, and its marks are the means around their 10% and 90% points. Its count includes its share of the bonds, so a formally empty shell has one too.", "What a shell has below the lowest energy that is counted, as in the 2s bands of N, O and F, is left out, so its count can be short.", "Energies are from the valence-band top, and states are counted down to −12 eV. A shell may have gaps between its marks, so its centre is a mean and needn't be a level. Weight in a distant band can pull a mark far out, and the centre too.", "The U lowers the filled states of the shell that it acts on and raises the empty ones, so these figures depend on its size.", "The shares of the highest filled and the lowest empty state are means over any states that are degenerate with them. Those within 0.3 eV can differ, since a flatter band nearby can outweigh that state.", "The rest of the states lies in shells that aren't named, such as most elements' outer s, or in no orbital, as between the atoms. Most metals' empty p shells aren't projected on, so their neighbours' counts and shares take in part of that weight.", "The remaining notes are on the crystal's structure and ground state.", "r²SCAN binds monovalent Cu in oxides too weakly against divalent Cu and the metal, by about 0.1 eV for each Cu atom in our test against measurement. So it makes Cu₂O unstable against CuO and Cu, though the real one is stable.", "r²SCAN+U can choose the wrong magnetic order, or give one to a crystal that really has none.", "With a U, an order of the d orbitals can distort a crystal far more than it really does."], "caution": "The crystal's structure or ground state is in some doubt; see the notes after the results.", "structure": {"cell": {"a": 4.202, "b": 8.358, "c": 8.5}, "sites": [["Cu", "1a", 0, 0, 0], ["Mg", "1c", 0, 0, 0.5], ["Mg", "1e", 0, 0.5, 0], ["Mg", "2o", 0.5, 0.2477, 0], ["Mg", "2p", 0.5, 0.2498, 0.5], ["Mg", "2s", 0.5, 0, 0.2513], ["Mg", "2t", 0.5, 0.5, 0.2499], ["Mg", "4u", 0, 0.2479, 0.2511], ["Co", "1g", 0, 0.5, 0.5], ["O", "1b", 0.5, 0, 0], ["O", "1d", 0.5, 0, 0.5], ["O", "1f", 0.5, 0.5, 0], ["O", "1h", 0.5, 0.5, 0.5], ["O", "2m", 0, 0.2439, 0], ["O", "2n", 0, 0.2501, 0.5], ["O", "2q", 0, 0, 0.2606], ["O", "2r", 0, 0.5, 0.2437], ["O", "4v", 0.5, 0.2502, 0.2495]], "relaxed_in": "r²SCAN+U (U = 2.3 eV on Co)", "starting_structure": "a calculated one from the Materials Project"}, "values": {"filled_shells": {"Cu 3d": {"electrons_per_atom": 9.3, "centre_eV": -2.68, "lower_mark_eV": -5.2, "upper_mark_eV": -0.9}, "Co 3d": {"electrons_per_atom": 7.2, "centre_eV": -3.26, "lower_mark_eV": -6.0, "upper_mark_eV": -1.0}, "O 2p": {"electrons_per_atom": 5.5, "centre_eV": -3.66, "lower_mark_eV": -5.7, "upper_mark_eV": -2.1}}, "shares_within_0.3_eV_of_the_valence_band_top_percent": {"Cu 3d": 56, "O 2p": 40, "the rest": 3}, "shares_within_0.3_eV_of_the_conduction_band_bottom_percent": {"Cu 3d": 62, "O 2p": 34, "the rest": 4}, "shares_of_the_highest_filled_state_percent": {"Cu 3d": 54, "O 2p": 42, "the rest": 3}, "shares_of_the_lowest_empty_state_percent": {"Cu 3d": 64, "O 2p": 31, "the rest": 5}}, "ground_state": {"method": "r²SCAN+U", "program": "our DFT code", "energy_above_hull_meV_per_atom": 17, "magnetic_order": "antiferromagnetic"}, "notes_on_the_results": {"notes": ["The remaining notes are on the crystal's structure and ground state.", "The crystal's relaxation began in space group P4/mmm with 32 atoms in the primitive cell, and didn't keep that symmetry.", "Against the structure on which the magnetic orders were first compared, the lowest one's relaxation strains the crystal by up to 1.0% and shifts atoms by up to 0.07 Å.", "The electrons with a U may settle in several states, and this is the lowest that a search found in this cell.", "The crystal has moments on Cu, which has no U, and in our tests on such compounds the gap in r²SCAN+U was typically a third of HSE06's."]}, "run_times": {"this_property": ["Our DFT code, r²SCAN+U single point with density of states (64 atoms, 4×4×4 k-mesh, 392-point k-mesh for the density of states, spin-polarised): 19 min on 16 vCPUs (AMD EPYC)."]}}